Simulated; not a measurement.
{"formula": "Li2MnPuSe4", "space_group": "P2/m", "property": "electric field gradients and quadrupole couplings", "method": {"name": "r²SCAN", "program": "dft", "known_error": "In our tests on 74 crystals, none a known magnet or with a U, 83 quadrupole couplings lay typically 10% from the measured ones, but small ones can be far off, and in four salts with nearly degenerate d orbitals Fe's Mössbauer splittings were mostly 1.6 to 3 times too large."}, "notes": ["The gradients are for atoms at rest. Vzz is the tensor's principal value of largest size. A coupling is the size of eQVzz/h, for the isotope's tabulated quadrupole moment Q (Stone, IAEA, INDC(NDS)-0833, 2021). A site's number counts its element's sites in the structure's order.", "Spin–orbit coupling is left out, which can move the gradients at and beside Pu. In our tests it moved some heavy elements' by next to nothing, and Bi's in Bi₂Se₃ by over half.", "The gradients are those of the magnetic state, whose order, uneven filling of the orbitals or slight distortion can give a site a gradient or an asymmetry that the structure's symmetry forbids. Where it makes a site's atoms differ, the largest is given. An NQR line leaves out the hyperfine field of that order, which would split it.", "The remaining notes are on the crystal's structure and ground state.", "A partly filled 5f shell has several states in r²SCAN, and a calculation can end in one that is up to 0.1 eV per atom above the lowest, with another gap and another ranking of the magnetic orders.", "r²SCAN puts the filled 5f levels of plutonium too high and the empty ones too low, which can close a gap, and then makes its magnetic order unreliable.", "Without a U, r²SCAN can turn an insulating sulfide or selenide with moments into a metal, as r²SCAN did GaV₄S₈ in our tests, though most such metals had no gap in HSE06 either.", "r²SCAN can give a metal moments that are too large, or that the real one lacks, and can choose the wrong order."], "caution": "Some of these results are doubtful; see the notes after them.", "structure": {"cell": {"a": 6.757, "b": 4.012, "c": 6.798, "beta": 109.1}, "sites": [["Li", "1a", 0, 0, 0], ["Li", "1e", 0.5, 0.5, 0], ["Mn", "1f", 0, 0.5, 0.5], ["Pu", "1g", 0.5, 0, 0.5], ["Se", "2m", 0.2346, 0, 0.7406], ["Se", "2n", 0.2416, 0.5, 0.2475]], "relaxed_in": "r²SCAN", "starting_structure": "a calculated one from the Alexandria database"}, "values": {"sites": {"Li1": {"Vzz_1e21_V_per_m2": -0.03}, "Li2": {"Vzz_1e21_V_per_m2": 0.01}, "Mn": {"Vzz_1e21_V_per_m2": -0.7, "asymmetry": 0.77, "Vzz_axis": "along b", "isotope": "55Mn", "quadrupole_coupling_size_MHz": 5.58, "highest_NQR_line_MHz": 1.53}, "Pu": {"Vzz_1e21_V_per_m2": null}, "Se1": {"Vzz_1e21_V_per_m2": -7.93, "asymmetry": 0.93}, "Se2": {"Vzz_1e21_V_per_m2": 6.12, "asymmetry": 0.75}}}, "ground_state": {"method": "r²SCAN", "program": "dft", "energy_above_hull_meV_per_atom": 21, "magnetic_order": "ferromagnetic"}, "notes_on_the_results": {"notes": ["In 10²¹ V/m², Vzz comes out as +7.59 (asymmetry 0.28) at Pu. That isn't given as a value, since the f shell may be partly filled, and this calculation can't be relied on for which of its orbitals are filled.", "By Löwdin's projections, Mn's d orbitals hold 5.31 electrons, and dxy + dx²−y² − (dxz + dyz)/2 − dz² is −0.01, with z along the axis of Vzz. These counts move charge from anions to cations, so they compare only between sites with like neighbours, and to about 0.03 electron. A positive imbalance makes Vzz more positive, but uneven p orbitals, which aren't counted, often outweigh it.", "At Li1, Li2, Se1 and Se2, a coarser mesh of k-points may change the gradient by up to a quarter, or by 0.04 × 10²¹ V/m² where it is small.", "At Li1 the asymmetry comes out as 0.18, and 7Li's coupling and highest NQR line as 0.034 and 0.017 MHz. Only Vzz is given as a value, and it shows only that the gradient is near zero, since in a metal so small a one may be mostly the k-mesh's noise.", "At Li2 the asymmetry comes out as 0.18, and 7Li's coupling and highest NQR line as 0.011 and 0.006 MHz. Only Vzz is given as a value, and it shows only that the gradient is near zero, since in a metal so small a one may be mostly the k-mesh's noise.", "Where the asymmetry is near 1, Vzz's sign and axis say little.", "The remaining notes are on the crystal's structure and ground state.", "The ground state's moments on plutonium are the spins alone, without the orbital moments that spin–orbit coupling brings. The real moments on plutonium, and their order, may be quite different, or they may vanish.", "Spin–orbit coupling takes the ground state's density of states at the Fermi level from 0.37 to 0.48 per eV per atom."]}, "run_times": {"this_property": ["r²SCAN single point with electric field gradients, 2 runs (8 atoms, spin-polarised): 3.5 min (1,024 k-points) and 4.3 min (2,160 k-points) on 16 vCPUs (Intel Xeon).", "r²SCAN single point (8 atoms, 576 k-points, spin-polarised): 76 s on 16 vCPUs (Intel Xeon).", "Together these used 2.4 vCPU-hours."]}}